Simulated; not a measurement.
{"formula": "Tl3PS4", "space_group": "Pnma", "property": "relaxed structure and ground state", "method": {"name": "LDA", "program": "dft", "in_general": "The crystal is relaxed with density functional theory in a plane-wave PAW code, using LDA, the local density approximation, with spin. DFT starts from a learned potential's guess (PET-MAD or PET-OMat) where that lies near the starting structure, and from the starting structure too where the guess goes far. A few collinear magnetic orders are tried wherever a moment survives, and the relaxation keeps the starting symmetry unless such an order lowers it. All this is at 0 K, for perfectly ordered crystals, without zero-point energy, spin–orbit coupling, a Hubbard U or long-range dispersion forces.", "caveats": ["Spin–orbit coupling, which is left out, may narrow this gap. In our tests on 202 insulators with thallium, pooled over methods from PBE and r²SCAN to hybrids and G₀W₀, it took 0.15 eV off the gap in the median, and up to 1.0.", "Its PAW files were made for PBE, and in tests two programs' LDA formation energies typically differed by 0.01 eV per atom, and by 0.02 in oxides."]}, "values": {"volume_Å3_per_atom": 24.43, "density_g_per_cm3": 6.56, "formation_energy_eV_per_atom": -0.397, "band_gap_eV": 1.54, "least_direct_gap_eV": 1.56, "magnetic_order": "none"}, "structure": {"cell": {"a": 8.55, "b": 10.396, "c": 8.796}, "sites": [["Tl", "4c", 0.1147, 0.25, 0.1124], ["Tl", "8d", 0.0606, 0.5459, 0.3039], ["P", "4c", 0.2206, 0.25, 0.5297], ["S", "4c", 0.0001, 0.25, 0.4391], ["S", "4c", 0.1971, 0.25, 0.7635], ["S", "8d", 0.159, 0.5892, 0.9664]], "relaxed_in": "LDA", "starting_structure": "a measured one from the Crystallography Open Database", "before_relaxation": {"space_group": "Pnma", "cell": {"a": 8.733, "b": 10.849, "c": 8.959}, "sites": [["Tl", "4c", 0.1219, 0.25, 0.1115], ["Tl", "8d", 0.0551, 0.5488, 0.3029], ["P", "4c", 0.224, 0.25, 0.527], ["S", "4c", 0.011, 0.25, 0.438], ["S", "4c", 0.202, 0.25, 0.755], ["S", "8d", 0.16, 0.5964, 0.965]]}}, "measured": ["Measured at an unlisted temperature: a = 8.733 Å, b = 10.849 Å and c = 8.959 Å (Bulletin de la Societe Chimique de France, page 429, 1981; COD 1530880). The relaxed volume is 7.9% smaller. In the measured cell, the relaxed fractional coordinates put every atom within 0.10 Å of its measured place."], "notes_on_the_results": {"notes": ["Relaxed Tl₃PS₄: space group Pnma, 32 atoms in the primitive cell, 24.43 Å³ per atom, 6.56 g/cm³", "Neighbours: Tl1 has 5 S at 2.96 to 3.33 Å and 2 Tl at 3.54 Å [2 more S at 3.77 Å]. Tl2 has 7 S at 2.99 to 3.34 Å and 2 Tl at 3.54 and 3.73 Å. P has 4 S (2 at 2.04, 1 at 2.05 and 1 at 2.07 Å). S1 has 1 P at 2.05 Å and 6 Tl at 3.04 to 3.34 Å. S2 has 1 P at 2.07 Å and 5 Tl (2 at 2.99, 2 at 3.12 and 1 at 3.15 Å). S3 has 1 P at 2.04 Å and 4 Tl at 2.96 to 3.34 Å. The shortest Tl–P distance is 3.52 Å.", "Formation energy: −0.397 eV per atom, from hcp Tl (space group P6_3/mmc), black P (space group Cmce; measured enthalpies usually start from red P or else from white P, which lies higher) and orthorhombic S₈ (space group Fddd).", "Magnetism: no moments survive from a start with parallel spins.", "Band gap (LDA): 1.54 eV, indirect, from a point near k = (0, 0, 0.39) to a point near k = (0, 0.33, 0). The least direct gap is 1.56 eV, at a point near k = (0, 0, 0.22). Spin–orbit coupling, which is left out, may narrow this gap. In our tests on 202 insulators with thallium, pooled over methods from PBE and r²SCAN to hybrids and G₀W₀, it took 0.15 eV off the gap in the median, and up to 1.0. Here k is in the reciprocal axes of the conventional cell."]}, "run_times": {"this_calculation": ["The learned potential PET-MAD, first guess at the structure, which DFT may not use (32 atoms): 10 s on 4 vCPUs (Intel Xeon).", "LDA single point (32 atoms, 3×3×3 k-mesh, spin-polarised): 10 s on 16 vCPUs (AMD EPYC).", "LDA relaxation, 2 runs (32 atoms): 9 s (54 k-points, 2 steps) and 40 s (3×3×3 k-mesh, 9 steps) on 16 vCPUs (AMD EPYC).", "LDA single point with band energies, 3 runs (32 atoms, 3×3×3 k-mesh): from 7 s (bands at 14 k-points) to 35 s (bands at 49 k-points) on 16 vCPUs, summing to 61 s.", "Together these used 33 vCPU-minutes."]}}